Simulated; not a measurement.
{"fragment": "Al(CH3)2", "formula": "AlC2H6", "face": "W(110)", "about": "Part of a network of reactions for the thermal atomic layer deposition of W on itself. The slab was cut from the crystal at rev-vdW-DF2's lattice (a = 3.172 Å), and is 6.7 Å thick, with its lowest 50% of atoms held. In rev-vdW-DF2's tests of this slab with Cl, CO and an adatom, a finer k-mesh than the energies' moved an energy of adsorption by up to 0.04 eV (2.1%), a wider cell (where the site was the same) by 0.010 eV (0.5%), and more held layers by 0.02 eV (0.8%), where the percentages are of those energies' mean size.", "method": "Plane-wave PAW DFT. rev-vdW-DF2 made the structures and vibrations, from starts that learned potentials proposed, and r²SCAN+rVV10, optB88-vdW and RPBE are single points on those structures. optB88-vdW is close kin to rev-vdW-DF2, so their agreement shows little, and RPBE has no dispersion, so it binds large fragments too weakly. A star marks what is adsorbed. Each fragment is alone in its cell on a clean face, where a film that grows is crowded and rough. Energies are electronic, with no zero-point energy unless they say so. The slab is W64, with its lowest 32 atoms held, in a cell of 1.14 nm² by 25 Å, with a dipole correction. Its k-mesh is 3×3 for structures and 3×3 for energies, which are extrapolated from a Gaussian smearing of 0.2 eV. Each energy had a search for lower electronic states. rev-vdW-DF2's also tested for a magnet, and the other methods have spin only where it found one. Free molecules and solids were relaxed in rev-vdW-DF2 too, in cells and meshes of their own, and each method has one cutoff for them and the slab. Atoms count as bonded within 1.22 times the sum of their covalent radii plus 0.1 Å, and hollows of different stacking aren't told apart. Wavenumbers are with the slab held still, so by the reduced mass the stretch of a bond to one of its atoms is too low, by up to about half where that atom is much the lighter.", "search": "The learned potential PET-MAD relaxed 112 starts, which were made by docking it at random sites. It then tried 64 changes to the lowest. Another learned potential relaxed 144 more starts. DFT relaxed 6 of the proposed structures.", "known_errors": ["Against 9 binding energies of H, O and small molecules on Ru, Rh and Ir, derived from measurements, the mean absolute error was 0.33 eV (29% of the mean size) in rev-vdW-DF2, 0.49 (43%) in r²SCAN+rVV10, 0.33 (29%) in optB88-vdW and 0.29 (25%) in RPBE. In rev-vdW-DF2, all of them were too strong. RPBE's error is mostly that of NH₃ and two alkanes, which it binds too weakly or not at all. In rev-vdW-DF2, 7 differences between them of over 0.2 eV (0.61 on average) were 25% off, and 100% had the right sign. So rev-vdW-DF2 missed our pass mark (0.2 eV and 25%, with differences under 50% off and 85% right in sign). Trends between faces are barely tested. No measured case had a halogen, a precursor or a large ligand, or was on Mo or a compound.", "In all 26 whole reactions that were checked against tabulated enthalpies (of metal halides, carbonyls and RuO₄), all four methods put the way from the gaseous precursor to the film too far uphill, by a mean 1.6 to 1.9 eV a molecule (47% to 57% of the mean size). Their spread doesn't show this error, and how it's shared among the steps is unknown.", "A random 75 early fragments were searched again, about three times as hard and from another seed. In rev-vdW-DF2 that found a state over 0.1 eV lower (3% of a mean formation energy) in 6 of them, by at most 0.8 eV. The larger ones among them had had about 50 to 65 starts on PET-MAD, where later ones have 112."], "first_starts_that_became_something_else_on_PET-MAD": {"Al(CH3)* + CH3*": 22}, "formation_energy_eV": {"reaction": "Al(solid) + 2 CH4(g) → Al(CH3)2* + H2(g)", "rev-vdW-DF2": -0.28, "r²SCAN+rVV10": -0.4, "optB88-vdW": -0.37, "RPBE": 0.43, "range": "0.83 eV, 224% of their mean size (0.12 eV without RPBE)", "signs": "differ, but only by RPBE's"}, "in_rev-vdW-DF2": {"bonded": "Al to 4 W; C to 1 W", "bonds_to_the_slab_Å": {"Al1–W(s)": [2.67, 2.68, 3.01, 3.2], "C2–W(s)": [2.52]}, "own_bonds_Å": {"Al1–C2": 2.06, "C2–H3": 1.1, "C2–H4": 1.1, "C2–H5": 1.1, "Al1–C6": 1.97, "C6–H7": 1.1, "C6–H8": 1.1, "C6–H9": 1.1}, "bader_charge_e": 0.31, "bader_charges_e": {"Al1": 1.67, "C2": -0.74, "H3": 0.03, "H4": 0.02, "H5": 0.02, "C6": -0.7, "H7": 0.0, "H8": 0.0, "H9": 0.01}, "work_function_eV": {"clean": 5.02, "with_it": 4.69}, "d_band_centre_of_the_bonded_atoms_when_clean_eV": 0.0, "largest_move_of_a_slab_atom_Å": 0.14, "wavenumbers_cm-1": "21 73 88 92 110 150 198 217 262 428 490 613 625 653 676 1155 1165 1346 1369 1387 1402 2868 2927 2928 2985 3002 3031", "poses_and_their_eV_above_it_on_the_structures_mesh": [["Al to 4 W; C to 1 W", 0.0], ["Al to 4 W; C to 1 W", 0.03]], "structure_Å": "Al1 0.00 0.00 2.18; C2 1.40 1.45 2.63; H3 2.11 2.16 2.18; H4 0.76 2.06 3.29; H5 2.02 0.77 3.24; C6 -0.63 -0.71 3.90; H7 -1.13 0.09 4.47; H8 0.21 -1.09 4.49; H9 -1.35 -1.53 3.76; W(s) -0.78 -1.33 -0.01; W(s) -1.67 1.29 0.02; W(s) 1.97 -1.30 0.02; W(s) 1.09 1.34 0.13"}, "doubts": ["Some of these results are doubtful; see the notes after them."], "notes_on_the_results": {"doubts": ["In DFT 3 of its 6 starts didn't stay whole, and the lowest of those became Al(CH3)* + CH3*, so this minimum may be a high and short-lived one, whose energy is no guide to how strongly the face binds it."]}, "run_times": ["a search for a fragment's poses with the learned potential PET-MAD (73 atoms): 382 s on 16 vCPUs (AMD EPYC).", "relaxations with a learned potential, and not DFT (73 atoms): 23 s on one shared H100.", "rev-vdW-DF2 relaxation of a slab, 7 runs (64 to 73 atoms): 78 to 881 s each on 16 vCPUs (AMD EPYC, Intel Xeon).", "rev-vdW-DF2 single point on a slab, with a search for lower electronic states, 3 runs (64 to 73 atoms): 122 to 480 s each on 16 vCPUs (AMD EPYC, Intel Xeon).", "r²SCAN+rVV10 single point on a slab, with a search for lower electronic states, 2 runs (64 to 73 atoms): 151 to 649 s each on 16 vCPUs (AMD EPYC, Intel Xeon).", "optB88-vdW single point on a slab, with a search for lower electronic states, 2 runs (64 to 73 atoms): 45 to 53 s each on 16 vCPUs (AMD EPYC).", "RPBE single point on a slab, with a search for lower electronic states, 2 runs (64 to 73 atoms): 29 to 47 s each on 16 vCPUs (AMD EPYC).", "rev-vdW-DF2 force constants of an adsorbate by finite differences in the DFT code, 2 runs (73 atoms): 915 to 1,285 s each on 16 vCPUs (AMD EPYC, Intel Xeon)."]}